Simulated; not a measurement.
{"formula": "CaPdCuGa", "space_group": "R3m", "property": "orbital make-up of the electronic states", "method": {"name": "r²SCAN, with Löwdin's projections of the states", "program": "our DFT code", "known_error": "In our tests on 61 crystals, our DFT code and VASP agreed within 0.05 eV on a centre and 1 point on a share nine times in ten, but another choice of orbitals often changes a share by 10 to 60% of itself, and typically moves a centre by 0.1 eV, or by 0.3 for an early metal's d and 0.7 for a metal's p."}, "notes": ["Our DFT code projects the states on free atoms' orbitals, made orthogonal by Löwdin's method, and our own script averages over energy, so counts and shares are approximate.", "A shell's centre is the mean energy of the middle 80% of its filled states, over all its element's atoms, and its marks are the means around their 10% and 90% points. Its count includes its share of the bonds, so a formally empty shell has one too.", "Energies are from the Fermi level, and states are counted down to −12 eV, or −17 for Ga 4s and Ga 4p. A shell may have gaps between its marks, so its centre is a mean and needn't be a level. Weight in a distant band can pull a mark far out, and the centre too.", "Densities of states are of both spins, and are converged to about 5%, except beside narrow peaks and in dips. Those at the Fermi level are averaged over about 0.1 eV, so beside a steep edge they take in its tail.", "The rest of the states lies in shells that aren't named, such as most elements' outer s, or in no orbital, as between the atoms. Most metals' empty p shells aren't projected on, so their neighbours' counts and shares take in part of that weight.", "The empty d shell of Ca is projected on for the shares, and not for the counts.", "The d shell of Ca is wide enough to take in part of the neighbours' states, so its weight at the Fermi level can be too high."], "values": {"filled_shells": {"Pd 4d": {"electrons_per_atom": 9.4, "centre_eV": -3.39, "lower_mark_eV": -4.8, "upper_mark_eV": -2.0}, "Cu 3d": {"electrons_per_atom": 9.8, "centre_eV": -3.11, "lower_mark_eV": -4.1, "upper_mark_eV": -2.3}, "Ga 4s": {"electrons_per_atom": 1.4, "centre_eV": -6.76, "lower_mark_eV": -8.4, "upper_mark_eV": -1.8}, "Ga 4p": {"electrons_per_atom": 2.8, "centre_eV": -2.72, "lower_mark_eV": -5.2, "upper_mark_eV": -0.3}}, "states_at_the_fermi_level_per_eV_per_atom": 0.45, "mean_states_per_eV_per_atom_in_ranges_from_the_fermi_level": {"−1.5 to 0 eV": 0.39, "−0.3 to 0 eV": 0.45, "0 to 0.3 eV": 0.42, "0 to 1.5 eV": 0.43}, "shares_at_the_fermi_level_percent": {"Ga 4p": 44, "Ca 3d": 15, "Pd 4d": 12, "Cu 3d": 6, "Ga 4s": 3, "the rest": 20}, "states_at_the_fermi_level_per_eV_per_atom_of_its_element": {"Ca 3d": 0.27, "Pd 4d": 0.22, "Cu 3d": 0.11, "Ga 4s": 0.053, "Ga 4p": 0.79}}, "structure": {"cell": {"a": 4.305, "c": 14.793}, "sites": [["Ca", "3a", 0, 0, 0], ["Pd", "3a", 0, 0, 0.1961], ["Cu", "3a", 0, 0, 0.807], ["Ga", "3a", 0, 0, 0.5043]], "relaxed_in": "r²SCAN", "starting_structure": "a calculated one from the Alexandria database"}, "ground_state": {"method": "r²SCAN", "program": "our DFT code", "energy_above_hull_meV_per_atom": 66, "magnetic_order": "none"}, "notes_on_the_results": {"notes": ["Within 1.5 eV of the Fermi level the density of states, per eV and atom and averaged over about 0.1 eV, is highest (0.59) at +1.30 eV. Within 1.5 eV of the Fermi level it is lowest (0.28) at −1.25 eV."]}, "run_times": {"this_property": ["Our DFT code, r²SCAN single point with density of states, 2 runs (4 atoms, 10×10×10 k-mesh, 18×18×18 k-mesh for the density of states): 61 to 76 s each on 4 vCPUs (AMD EPYC).", "Of these, the runs added for the analysis of the shells (methods run: r²SCAN) used 5.1 vCPU-minutes.", "Of these, the runs added for the analysis of the Fermi level (methods run: r²SCAN) used 4.1 vCPU-minutes.", "A calculation may also rest on runs that weren't added for it."]}}